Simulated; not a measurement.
{"formula": "MgGaON", "space_group": "Pca2_1", "property": "Bader charges", "method": {"name": "r²SCAN, with Bader's analysis of the density", "program": "our DFT code", "known_error": "In our tests on over 100 crystals, our DFT code's and VASP's mean charges of an element differed by 0.01 e in the median, and by about 0.3 e at most, in perchlorates, where our DFT code's match a calculation with all the electrons."}, "notes": ["A Bader charge is not an oxidation state: in a salt it's usually smaller, and in an alloy it also counts how the atoms share the space.", "Our own script averages the atoms' charges, and gives any maximum of the density on a bond between two like atoms of a non-metal or metalloid to those atoms.", "The remaining notes are on the crystal's structure and ground state.", "The gap in r²SCAN is typically 20 to 30% too narrow, by our tests."], "structure": {"cell": {"a": 5.605, "b": 6.443, "c": 5.193}, "sites": [["Mg", "4a", 0.0857, 0.1283, 0], ["Ga", "4a", 0.0879, 0.6137, 0.007], ["O", "4a", 0.0744, 0.131, 0.6138], ["N", "4a", 0.0921, 0.6186, 0.6375]], "relaxed_in": "r²SCAN", "starting_structure": "a calculated one from the Open Quantum Materials Database"}, "values": {"mean_charges_e": {"Mg": 1.72, "Ga": 1.68, "O": -1.62, "N": -1.79}, "mean_basin_volumes_Å3": {"Mg": 5.1, "Ga": 9.3, "O": 16.9, "N": 15.5}}, "ground_state": {"method": "r²SCAN", "program": "our DFT code", "energy_above_hull_meV_per_atom": 131, "magnetic_order": "none"}, "run_times": {"this_property": ["Our DFT code, r²SCAN single point with Bader charges (16 atoms, 200 k-points): 42 s on 4 vCPUs (Intel Xeon)."]}}